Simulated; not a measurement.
{"formula": "K2MgNp2Se6", "space_group": "C2/m", "property": "effective masses", "method": {"name": "r²SCAN+rVV10 without spin–orbit coupling or phonons, as the bare bands' conductivity masses, averaged over each edge's carriers at 300 K", "program": "The DFT code and BoltzTraP2 26.3.1"}, "notes": ["A carrier's mass is the harmonic mean over directions.", "The distance to the next band is the least at one k-point, among the states within 0.1 eV of the edge.", "The moments are held in their order, which a real crystal may have lost at 300 K. Another order, even of nearly the same energy, can halve or double a heavy mass.", "Values are capped at 50 mₑ. A heavier mass is only rough, and the interpolation's noise can make it far too light.", "In reality an actinide's 5f bands are much changed by spin–orbit coupling and by correlation, which are left out, so the figures for any edge that is made of them are only a rough guide.", "Coordinates of k are in the reciprocal axes of the conventional cell.", "The remaining notes are on the crystal's structure and ground state.", "A partly filled 5f shell has several states in r²SCAN, and a calculation can end in one that is up to 0.1 eV per atom above the lowest, with another gap and another ranking of the magnetic orders.", "The ground state's moments on neptunium are the spins alone, without the orbital moments that spin–orbit coupling brings. The real moments on neptunium, and their order, may be quite different, or they may vanish.", "r²SCAN puts the filled 5f levels of neptunium too high and the empty ones too low, so the real gap may be much wider than r²SCAN's.", "With spin–orbit coupling a gap in r²SCAN+rVV10 is usually too narrow, so it needn't be nearer the real one than the gap without.", "r²SCAN+rVV10 can choose the wrong magnetic order, or give one to a crystal that really has none."], "caution": "Some of these results are doubtful; see the notes after them.", "values": {"electron_mass_mₑ": 25, "electron_masses_by_direction_mₑ": {"along a": 16, "along b": 18, "normal to the ab plane": "over 50"}, "electron_density_of_states_mass_mₑ": 24, "effective_density_of_conduction_states_at_300_K_per_cm3": 3e+21, "conduction_bottom_at": "zone-boundary point k = (0, 1, 0.5)", "distance_to_the_next_conduction_band_of_its_spin_eV": 0.0, "hole_mass_mₑ": 4.0, "hole_masses_by_direction_mₑ": {"along a": 2.7, "along b": 2.7, "normal to the ab plane": "over 50"}, "hole_density_of_states_mass_mₑ": 8.1, "effective_density_of_valence_states_at_300_K_per_cm3": 5.8e+20, "valence_top_at": "near k = (0.67, 0, −0.4)", "distance_to_the_next_valence_band_of_its_spin_eV": 0.02}, "structure": {"cell": {"a": 7.094, "b": 12.276, "c": 8.028, "beta": 106.93}, "sites": [["K", "4g", 0, 0.1655, 0], ["Mg", "2c", 0, 0, 0.5], ["Np", "4h", 0, 0.3337, 0.5], ["Se", "4i", 0.2622, 0, 0.3005], ["Se", "8j", 0.2324, 0.166, 0.7013]], "relaxed_in": "r²SCAN+rVV10", "starting_structure": "a calculated one from the Alexandria database"}, "ground_state": {"method": "r²SCAN+rVV10", "program": "dft", "energy_above_hull_meV_per_atom": 30, "magnetic_order": "antiferromagnetic"}, "notes_on_the_results": {"notes": ["Electrons, whose edge lies at the zone-boundary point k = (0, 1, 0.5): 15.7 mₑ along a, 18.2 along b and 390 normal to the ab plane, with a harmonic mean of 24.8. Their density-of-states mass, with all bands and valleys, is 24.1 mₑ. At the edge's own wavevector, the next band of its spin lies 0.09 eV higher. Among the states within 0.1 eV of the edge, that vertical distance falls to zero.", "Holes, whose edge lies at a point near k = (0.67, 0, −0.4): 2.67 mₑ along a, 2.74 along b and 130 normal to the ab plane, with a harmonic mean of 4.02. Their density-of-states mass, with all bands and valleys, is 8.09 mₑ. At the edge's own wavevector, the next band of its spin lies 0.17 eV lower. Among the states within 0.1 eV of the edge, that vertical distance falls to about 0.02 eV.", "HSE06 puts the valence top at Γ, so the holes' masses may differ from these.", "The gap of these bands, 1.39 eV, is well under HSE06's, 2.55, so their edges may be other states than the real ones, or have other shapes."], "on_the_method": {"known_error": "We have no test on magnets or on bands as narrow as its electrons' and holes', whose masses depend strongly on the functional, and whose real carriers often hop as small polarons."}}, "run_times": {"this_property": ["r²SCAN+rVV10 single point with band energies, 6 runs (11 atoms, 108 k-points, spin-polarised): from 2.3 min (bands at 320 k-points) to 5.1 min (bands at 296 k-points) on 16 vCPUs, summing to 21 min.", "BoltzTraP2, band interpolation and Boltzmann transport (11 atoms, 16 bands, 528 irreducible k-points): 8 s on 4 vCPUs (AMD EPYC).", "Together these used 5.7 vCPU-hours."]}}